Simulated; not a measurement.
{"series": "Defects between the atoms in AlAs, at a charge of −1, as scatterers of heat", "what_changes": "the guest", "about": "These values are gathered from the members' own records, and the series may have further members that aren't given here. A pair of members is compared in the methods that have both. The methods disagree on it if two put it in opposite orders, each by more than any stated margin, and it's otherwise too close to tell if one is within that margin. Signs are counted likewise. A percentage is null where the mean size is within the margin. Agreement between methods doesn't show that they're right.", "quantities": [{"quantity": "the thermal resistivity that 1e20 defects per cm³ add at 300 K, in m K/kW", "methods_and_checks": ["Each value is from VASP's force constants in that method, our T-matrix for one defect, and phono3py's Boltzmann equation, with our own sum over the three lowest branches. HSE06 and PBEsol take part of their force constants from r²SCAN, so the three aren't independent. Scattering by free carriers is left out, and for dopants that give them the measured added resistivity is typically four times r²SCAN's. For other impurities r²SCAN's is typically off by a factor of 1.6, either way. Both missed our pass mark of 1.5. Defects nearly always lower the conductivity, so the tally of signs says little here."], "members": [{"member": "H", "r²SCAN": 12.5, "HSE06": 14.4, "PBEsol": 16.8}, {"member": "F", "r²SCAN": 12.2, "HSE06": 12.5, "PBEsol": 14.6}, {"member": "P", "r²SCAN": 22.4, "HSE06": 24.7, "PBEsol": 26.4}], "agreement": {"all methods": {"on_each_member's_sign": {"agree": 3, "disagree": 0}, "on_each_pair's_order": {"agree": 3, "disagree": 0}}, "HSE06 against r²SCAN": {"on_each_member's_sign": {"agree": 3, "disagree": 0}, "on_each_pair's_order": {"agree": 3, "disagree": 0}, "mean_difference": 1.5, "mean_absolute_difference_as_percent_of_the_mean_size": 9.6, "mean_absolute_difference_in_changes_between_members_as_percent_of_their_mean_size": 19.6}, "PBEsol against r²SCAN": {"on_each_member's_sign": {"agree": 3, "disagree": 0}, "on_each_pair's_order": {"agree": 3, "disagree": 0}, "mean_difference": 3.57, "mean_absolute_difference_as_percent_of_the_mean_size": 22.7, "mean_absolute_difference_in_changes_between_members_as_percent_of_their_mean_size": 18.6}}}, {"quantity": "the fall in the conductivity, as a mean over directions, at 300 K with 1e20 defects per cm³, in per cent", "methods_and_checks": ["Each value is from VASP's force constants in that method, our T-matrix for one defect, and phono3py's Boltzmann equation, with our own sum over the three lowest branches. HSE06 and PBEsol take part of their force constants from r²SCAN, so the three aren't independent. Scattering by free carriers is left out, and for dopants that give them the measured added resistivity is typically four times r²SCAN's. For other impurities r²SCAN's is typically off by a factor of 1.6, either way. Both missed our pass mark of 1.5. Defects nearly always lower the conductivity, so the tally of signs says little here."], "members": [{"member": "H", "r²SCAN": 55.5, "HSE06": 59.0, "PBEsol": 54.3}, {"member": "F", "r²SCAN": 54.9, "HSE06": 55.5, "PBEsol": 50.7}, {"member": "P", "r²SCAN": 69.1, "HSE06": 71.1, "PBEsol": 65.1}], "agreement": {"margin": 1.0, "all methods": {"on_each_member's_sign": {"agree": 3, "disagree": 0}, "on_each_pair's_order": {"agree": 2, "disagree": 0, "too_close_to_tell": 1}}, "HSE06 against r²SCAN": {"on_each_member's_sign": {"agree": 3, "disagree": 0}, "on_each_pair's_order": {"agree": 2, "disagree": 0, "too_close_to_tell": 1}, "mean_difference": 2.03, "mean_absolute_difference_as_percent_of_the_mean_size": 3.4, "mean_absolute_difference_in_changes_between_members_as_percent_of_their_mean_size": 20.4}, "PBEsol against r²SCAN": {"on_each_member's_sign": {"agree": 3, "disagree": 0}, "on_each_pair's_order": {"agree": 2, "disagree": 0, "too_close_to_tell": 1}, "mean_difference": -3.13, "mean_absolute_difference_as_percent_of_the_mean_size": 5.2, "mean_absolute_difference_in_changes_between_members_as_percent_of_their_mean_size": 21.1}}}]}